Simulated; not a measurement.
{"formula": "AgAlO2", "space_group": "R-3m", "property": "point defect", "of": {"defect": "N on O's site"}, "method": {"name": "r²SCAN supercell at one k-point, searched from several starting structures in PBEsol, corrected for its size, and set against HSE06's band edges", "program": "VASP 6.6.1, with our DFT code for the band edges and the permittivity, and pydefect 0.10.1 for the correction", "known_error": "Twenty-four acceptors' levels were 0.26 eV from measured ones on average, and mostly too deep; formation energies were 0.5 eV off for Schottky and Frenkel pairs, nearly all in halides, and a like calculation of neutral oxygen vacancies was 0.8 eV off."}, "notes": ["Charges from +1 to −1 were calculated, in a supercell of 72 atoms whose images lie 9.5 Å apart. There, at one mean-value k-point, away from Γ, VASP relaxed six defect structures with PBEsol, and then, with r²SCAN, the best at each charge that the defect held. A relaxation stops, often at its first step in the second functional, once it is predicted to gain under 4 meV more in the first or 8 meV in the second, and that gain is counted. One that runs out of steps may have up to 50 meV left. The size correction (after Kumagai and Oba) uses a static permittivity of 8.1 to 11.0 by axis.", "The remaining notes are on the crystal's structure and ground state.", "r²SCAN puts Cu's and Ag's filled d levels too high, so such a compound's gap is typically 0.8 to 1.5 eV too narrow, and can close."], "caution": "Some of these results are doubtful; see the notes after them.", "structure": {"cell": {"a": 2.88, "c": 18.39}, "sites": [["Ag", "3a", 0, 0, 0], ["Al", "3b", 0, 0, 0.5], ["O", "6c", 0, 0, 0.1148]], "relaxed_in": "r²SCAN", "starting_structure": "a calculated one from the Materials Cloud three-dimensional crystals database, as copied in the data set Massive Atomic Diversity"}, "values": {"host_band_gap_eV": 2.8, "stable_charges": [0, -1], "transition_levels": [{"charges": "0/-1", "above_valence_band_eV": 1.18, "below_conduction_band_eV": 1.62}], "formation_energy_with_fermi_level_at_valence_band_top_eV": {"+1": 6.11, "0": 5.23, "-1": 6.41}, "formation_energy_with_fermi_level_in_mid_gap_eV": 5.01, "growth_for_these_energies": {"chemical_potentials_from_elements_at_0_K_eV": {"N": -1.03, "O": -0.91}, "in_equilibrium_with": ["elemental Ag", "N₂ gas at 1000 K and 1 bar", "solid Al₂O₃ from the Materials Project"]}, "unpaired_electrons": {"0": 1, "-1": 0}, "capture_of_a_carrier": {"charge_before": 0, "captures": "electron", "zero_phonon_line_eV": 1.62, "relaxation_energy_eV": 0.18, "mean_phonon_energy_meV": null, "huang_rhys_factor": null, "classical_barrier_to_nonradiative_capture_eV": null, "emission_peak_if_radiative_eV": 1.44, "emission_width_at_300_K_eV": 0.23}}, "ground_state": {"method": "r²SCAN", "program": "our DFT code", "energy_above_hull_meV_per_atom": 0, "magnetic_order": "none"}, "notes_on_the_results": {"notes": ["Aligned by the mean electrostatic potential, HSE06's valence-band top lies 0.72 eV below r²SCAN's, and its conduction-band bottom 0.23 eV above r²SCAN's, whose gap is 1.86 eV with the supercell's settings. Unless it is said below, a deep level stays put while those edges move, so its depth changes by that edge's shift.", "At a charge of −1, it has 3 Al at 1.91 Å and 1 Ag at 2.02 Å, where O had 3 Al at 1.92 Å and 1 Ag at 2.11 Å. At a charge of 0, with one unpaired electron and 36% of the atoms' spin on one Ag and one N, it has 3 Al at 1.92 Å and 1 Ag at 2.01 Å, where O had 3 Al at 1.92 Å and 1 Ag at 2.11 Å.", "By these energies the crystal can't form from O₂ at 1000 K and 1 bar (−1.10 eV for O), so the growth that needs the least of that gas is taken, whether or not it is the best.", "At a charge of 0 the defect can capture an electron from the conduction-band bottom, which frees 1.62 eV. The atoms then move, by 0.4 amu^½ Å in mass-weighted distance, and give 0.18 eV to phonons, so the emission peaks at 1.44 eV. Of that relaxation, 0.15 eV is the correction for the cell's size, mostly for the ions' polarisation beyond it. The motion and its forces are only those within the cell. They relax too little within the cell for the phonons' energy to be told from noise, but by a classical estimate the band is 0.23 eV wide at half its height at 300 K. As it came, that energy is 73 meV, for a Huang–Rhys factor of 2.5, which is only for information. The two states' parabolas cross 2.8 eV up, which is the classical barrier to capture without light. Any error in HSE06's gap passes into these energies. With so little relaxation the barrier can't be told from noise either. In our tests in GaN, this method's emission peaks were 0.15 to 0.9 eV too low.", "At a charge of +1, where it isn't stable, the last carriers may be the band's own, which only so small a cell holds near the defect. Only the nearest neighbours are listed, so longer bonds may be left out. HSE06 often makes so wide a gap too narrow, by a few tenths of an eV or, in the widest, by over 2 eV, so levels may lie further from one edge or both than is given, and one just inside the true gap may be missed. The edges' error also passes into the formation energies of charged states, and of those with a shallow or localised carrier."]}, "run_times": {"this_property": ["Our DFT code, r²SCAN single point (4 atoms, 256 k-points): 3 s on 4 vCPUs (AMD EPYC).", "Our DFT code, HSE06 single point with band energies (4 atoms, 256 k-points, bands at 2 k-points): 15 s on 16 vCPUs (AMD EPYC).", "Our DFT code, r²SCAN single point with band energies (4 atoms, 400 k-points, bands at 4 k-points): 5 s on 4 vCPUs (AMD EPYC).", "Our DFT code, r²SCAN DFPT Γ-point phonons, permittivity and Born charges with their ground state (4 atoms, 256 k-points, 256-point k-mesh for the density and further k-points of its own for the field's response): 12 s on 4 vCPUs (AMD EPYC).", "pydefect, finite-size charge corrections, 15 runs: 2 to 4 s each on 4 vCPUs, summing to 42 s.", "Its runs, timed or not, include those on the perfect crystal, and any on an element, but not those behind its hull of competing phases."]}}